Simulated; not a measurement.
{"formula": "NaLiNbCl6", "space_group": "P-31c", "property": "electric field gradients and quadrupole couplings", "method": {"name": "r²SCAN+rVV10", "program": "dft", "known_error": "In our tests on 74 crystals, none a known magnet or with a U, 83 quadrupole couplings lay typically 10% from the measured ones, but small ones can be far off, and in four salts with nearly degenerate d orbitals Fe's Mössbauer splittings were mostly 1.6 to 3 times too large."}, "notes": ["The gradients are for atoms at rest. Vzz is the tensor's principal value of largest size. A coupling is the size of eQVzz/h, for the isotope's tabulated quadrupole moment Q (Stone, IAEA, INDC(NDS)-0833, 2021).", "The remaining notes are on the crystal's structure and ground state.", "Without a U, the gap in r²SCAN+rVV10 of a compound with moments on an open d shell can be several times too narrow.", "r²SCAN+rVV10 can choose the wrong magnetic order, or give one to a crystal that really has none."], "caution": "Some of these results are doubtful; see the notes after them.", "values": {"sites": {"Na": {"Vzz_1e21_V_per_m2": -0.21, "asymmetry": 0.51, "isotope": "23Na", "quadrupole_coupling_size_MHz": 0.528, "highest_NQR_line_MHz": 0.276}, "Li": {"Vzz_1e21_V_per_m2": -0.016, "asymmetry": 0.96, "isotope": "7Li", "quadrupole_coupling_size_MHz": 0.016, "highest_NQR_line_MHz": 0.009}, "Nb": {"Vzz_1e21_V_per_m2": 14.1, "asymmetry": 0.1, "isotope": "93Nb", "quadrupole_coupling_size_MHz": 109, "highest_NQR_line_MHz": 18.2}, "Cl": {"Vzz_1e21_V_per_m2": 8.34, "asymmetry": 0.58, "Vzz_axis": "towards a neighbouring Nb", "isotope": "35Cl", "quadrupole_coupling_size_MHz": 16.5, "highest_NQR_line_MHz": 8.69}}}, "structure": {"cell": {"a": 6.348, "c": 11.951}, "sites": [["Na", "2b", 0, 0, 0], ["Li", "2c", "1/3", "2/3", 0.25], ["Nb", "2d", "2/3", "1/3", 0.25], ["Cl", "12i", 0.0131, 0.3637, 0.6331]], "relaxed_in": "r²SCAN+rVV10", "starting_structure": "a calculated one from the Alexandria database"}, "ground_state": {"method": "r²SCAN+rVV10", "program": "dft", "energy_above_hull_meV_per_atom": 20, "magnetic_order": "ferromagnetic", "kind_of_order_is_decided_in_this_method": false}, "notes_on_the_results": {"notes": ["By Löwdin's projections, Cl's p orbital along the axis of Vzz holds 1.74 electrons, and the two across it 1.89 each on average. These counts move charge from anions to cations, so they compare only between sites with like neighbours, and to about 0.03 electron. In our tests an imbalance of under 0.2 electron followed the gradient poorly.", "The gradients are those of the magnetic state, whose order, uneven filling of the orbitals or slight distortion can give a site a gradient or an asymmetry that the structure's symmetry forbids. Where it makes a site's atoms differ, the largest is given. Vzz runs from +7.49 to +8.34 at Cl. An NQR line leaves out the hyperfine field of that order, which would split it.", "Where the asymmetry is near 1, Vzz's sign and axis say little.", "The remaining notes are on the crystal's structure and ground state.", "The magnetic order is undecided, since the lowest states are too close to rank with confidence.", "A distortion to a lower symmetry strains the crystal by up to 0.6% and shifts atoms by up to 0.02 Å, which is averaged out in the structure that is given."]}, "run_times": {"this_property": ["r²SCAN+rVV10 single point with electric field gradients (18 atoms, 108 k-points, spin-polarised): 41 s on 16 vCPUs (Intel Xeon).", "r²SCAN+rVV10 single point (18 atoms, 108 k-points, spin-polarised): 77 s on 16 vCPUs (Intel Xeon).", "Together these used 31 vCPU-minutes."]}}